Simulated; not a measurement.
{"formula": "LiBeP", "space_group": "P4/nmm", "property": "point defect", "of": {"defect": "S on P's site"}, "method": {"name": "r²SCAN supercell at one k-point, searched from several starting structures in PBEsol, corrected for its size, and set against HSE06's band edges", "program": "VASP 6.6.1, with our DFT code for the band edges and the permittivity, and pydefect 0.10.1 for the correction"}, "notes": ["Charges from +1 to −1 were calculated, in a supercell of 60 atoms whose images lie 10.1 Å apart. There, at one mean-value k-point, away from Γ, VASP relaxed eleven defect structures with PBEsol, and then, with r²SCAN, the best at each charge that the defect held. A relaxation stops, often at its first step in the second functional, once it is predicted to gain under 4 meV more in the first or 8 meV in the second, and that gain is counted. One that runs out of steps may have up to 50 meV left. The size correction (after Kumagai and Oba) uses a static permittivity of 10.9 to 16.4 by axis.", "Aligned by the mean electrostatic potential, HSE06's valence-band top lies 0.30 eV below r²SCAN's, and its conduction-band bottom 0.07 eV below r²SCAN's, whose gap is 1.53 eV with the supercell's settings. Unless it is said below, a deep level stays put while those edges move, so its depth changes by that edge's shift.", "Only the nearest neighbours are listed, so longer bonds may be left out.", "The remaining notes are on the crystal's structure and ground state.", "The gap in r²SCAN is typically 20 to 30% too narrow, by our tests."], "structure": {"origin_choice": 2, "cell": {"a": 3.608, "c": 6.003}, "sites": [["Li", "2c", 0.25, 0.25, 0.3535], ["Be", "2a", 0.75, 0.25, 0], ["P", "2c", 0.25, 0.25, 0.783]], "relaxed_in": "r²SCAN", "starting_structure": "a measured one from the Crystallography Open Database"}, "values": {"host_band_gap_eV": 1.77, "stable_charges": [1, 0], "transition_levels": [{"charges": "+1/0", "above_valence_band_eV": 1.75, "below_conduction_band_eV": 0.02, "kind": "shallow donor"}], "formation_energy_with_fermi_level_at_valence_band_top_eV": {"+1": 0.04, "0": 1.79, "-1": 4.23}, "formation_energy_with_fermi_level_in_mid_gap_eV": 0.93, "growth_for_these_energies": {"favours_the_defect": "most", "chemical_potentials_from_elements_at_0_K_eV": {"S": -2.44, "P": -0.95}, "in_equilibrium_with": ["elemental Be", "solid BeS from the Materials Project", "solid Li₂S from the Materials Project"]}}, "ground_state": {"method": "r²SCAN", "program": "our DFT code", "energy_above_hull_meV_per_atom": 0, "magnetic_order": "none"}, "notes_on_the_results": {"notes": ["The level (+1/0) is shallow: no deeper state of its electron was found by a search that began in PBEsol, and a hydrogen-like model with a calculated band mass of 0.33 free-electron masses binds it by roughly 0.022 eV. No negative state was found to be stable in the gap (though the crossing (+1/−1) lies only 0.32 eV inside the conduction band).", "At a charge of +1, it has 4 Be at 2.25 Å and 5 Li at 2.66 to 2.81 Å, where P had 4 Be at 2.23 Å and 5 Li at 2.58 to 2.68 Å.", "At a charge of −1 it or the atoms near it can rearrange, but the best such structure that was found misses being stable by 0.67 eV where it comes nearest: it has 2 Be at 2.19 Å and 5 Li at 2.33 to 2.80 Å, where P had 4 Be at 2.23 Å and 5 Li at 2.58 to 2.68 Å (of which 2 Be are now 3.09 Å away), and lies 0.6 Å off the site."], "on_the_method": {"known_error": "Twenty donors' levels were 0.15 eV from measured ones on average, but the seven deeper than 0.1 eV were 0.4 off and the worst 1.4; formation energies were 0.5 eV off for Schottky and Frenkel pairs, nearly all in halides, and a like calculation of neutral oxygen vacancies was 0.8 eV off."}}, "run_times": {"this_property": ["Our DFT code, r²SCAN single point (6 atoms, 128 k-points): 7 s on 4 vCPUs (Intel Xeon Platinum 8259CL).", "Our DFT code, HSE06 single point with band energies (6 atoms, 128 k-points, bands at 3 k-points): 17 s on 16 vCPUs (AMD EPYC).", "Our DFT code, r²SCAN single point with band energies (6 atoms, 216 k-points, bands at 4 k-points): 5 s on 4 vCPUs (AMD EPYC).", "Our DFT code, r²SCAN DFPT Γ-point phonons, permittivity and Born charges with their ground state (6 atoms, 192 k-points, 600-point k-mesh for the density and further k-points of its own for the field's response): 35 s on 4 vCPUs (AMD EPYC).", "pydefect, finite-size charge corrections, 10 runs: 2 to 3 s each on 4 vCPUs (AMD EPYC), summing to 21 s.", "Its runs, timed or not, include those on the perfect crystal, and any on an element, but not those behind its hull of competing phases."]}}